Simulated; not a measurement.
{"guest": "Mg", "face": "Mo(321)", "about": "Mg in place of Mo, from the face inwards. That bears on whether it gathers at the face of a growing film of Mo, or is buried in it. The face was cut from the crystal with a = 3.15 Å. It has narrow (110) terraces, between close-packed steps.", "method": "Plane-wave PAW DFT in VASP 6.6.1, with its usual datasets at 450 eV. rev-vdW-DF2 made the structures, from the proposals of the learned potential PET-MAD. RPBE, BEEF-vdW and r²SCAN+rVV10 are single points on those, with all lengths scaled to each one's own lattice. The face is an ideal one, in a small cell with no other defect, and energies are electronic unless they say otherwise. The slab is Mo39, 9.9 Å thick with its lowest 12 atoms held, in a cell of 0.56 nm² by 23.6 Å. Its k-mesh is 3×3 for structures and 4×5 shifted for energies, which are extrapolated from a Gaussian smearing of 0.2 eV, and have a dipole correction. The slab's runs have no spin, and each state was tested for a magnet from one start in rev-vdW-DF2. Against rev-vdW-DF2's, lengths are +0.9% in RPBE, +0.6% in BEEF-vdW, +0.0% in r²SCAN+rVV10. The guest is counted from solid Mg, and the atom that it replaces from solid Mo.", "search": "One Mo atom was replaced in each of 4 of its planes. At each site, PET-MAD relaxed 32 starts up to 1.5 Å off the site, and DFT the lowest one or two that stayed within 2.4 Å of it and left the other atoms on theirs. Any structure in which whole planes of the film had slid was set aside, even if lower, since these values are for the unfaulted film. The guest may be lower between the atoms, on top of the face, or where a neighbour has filled the site, none of which is sought here, and nor is any barrier.", "known_errors": ["Our check against measurements, mostly quoted ones, had only lone atoms in pure metals, with no halogen and only two on a lattice site. It added the interstitials' zero-point energies. For the deepest H's energy against the enthalpy of solution in the bulk, in 14 cases (H), rev-vdW-DF2 was off by a mean 0.11 eV (24% of their mean size), and by 21% in the changes between them, which met our mark. The first figure is 42% in RPBE, 52% in BEEF-vdW and 23% in r²SCAN+rVV10. For the face's state against the deepest, beside the enthalpy of segregation, in 15 cases (C, S, Si and H), rev-vdW-DF2 was off by a mean 0.29 eV (23% of their mean size), and by 56% in the changes between them, which missed our mark. The first figure is 25% in RPBE, 25% in BEEF-vdW and 30% in r²SCAN+rVV10. Those on a lattice site were off by 0.70 eV (50%) and 0.75 eV (79%), against measurements that we had marked beforehand as weak.", "In random samples, the differences between a case's states and tops moved by a mean 0.01 eV (1% of their mean size) and at most 0.10 eV, in 174 cases, with two more k-points each way in rev-vdW-DF2. Lone atoms' formation energies then moved by a mean 0.01 eV (1% of their mean size) and at most 0.14 eV, in 171 cases. The Bader charges' grid wasn't tested.", "Our DFT code, a second code with its own datasets, differed on the energies between states and tops by a mean 0.02 eV (1% of their mean size) and at most 0.14 eV, in 122 cases, and in r²SCAN+rVV10 by a mean 0.02 eV (1% of their mean size) and at most 0.15 eV, in 122 cases. It didn't repeat the formation energies.", "On lattice sites, a larger slab moved those differences in rev-vdW-DF2 by a mean 0.11 eV (13% of their mean size) and at most 0.53 eV, in 18 cases, and the formation energies by a mean 0.09 eV (5% of their mean size) and at most 0.59 eV, in 20 cases.", "Between the atoms, a larger slab moved those differences in rev-vdW-DF2 by a mean 0.08 eV (4% of their mean size) and at most 0.37 eV, in 9 cases, and the formation energies by a mean 0.05 eV (4% of their mean size) and at most 0.20 eV, in 9 cases.", "With three times the starts, on the same potential, 1 of 119 states and 1 of 15 tops were new or over 0.05 eV lower."], "sites": [{"site_under_the_outermost_atoms_Å": 0.0, "the_guest_lies": "in the site", "formation_energy_eV": {"rev-vdW-DF2": -0.86, "RPBE": -0.65, "BEEF-vdW": -0.74, "r²SCAN+rVV10": -0.82, "range": "0.21 eV, 27% of their mean size", "signs": "agree"}, "energy_over_that_at_4.0_Å_eV": {"rev-vdW-DF2": -1.64, "RPBE": -1.45, "BEEF-vdW": -1.52, "r²SCAN+rVV10": -1.68, "range": "0.23 eV, 15% of their mean size", "signs": "agree"}, "in_rev-vdW-DF2": {"move_off_the_site_Å": 0.45, "height_over_the_clean_face's_outermost_atoms_Å": 0.43, "nearest_neighbours_Å": {"Mo": [2.85, 2.9, 2.9, 2.94, 2.98, 3.16, 3.25, 3.36]}, "bader_charge_e": 1.15, "largest_move_of_a_film_atom_Å": 0.14, "it_and_its_neighbours_Å": "Mg 0.00 0.00 0.43; Mo -2.82 -0.08 -0.02; Mo 2.86 -0.14 -0.03; Mo 1.01 1.92 -1.50; Mo -0.82 -0.57 -2.34; Mo 0.97 -2.55 -0.76; Mo -1.75 1.83 -1.46; Mo -1.78 -2.45 -0.74; Mo 1.87 -0.55 -2.30"}}, {"site_under_the_outermost_atoms_Å": 0.7, "the_guest_lies": "in the site", "formation_energy_eV": {"rev-vdW-DF2": -0.45, "RPBE": -0.31, "BEEF-vdW": -0.37, "r²SCAN+rVV10": -0.38, "range": "0.14 eV, 37% of their mean size", "signs": "agree"}, "energy_over_that_at_4.0_Å_eV": {"rev-vdW-DF2": -1.23, "RPBE": -1.11, "BEEF-vdW": -1.15, "r²SCAN+rVV10": -1.23, "range": "0.12 eV, 10% of their mean size", "signs": "agree"}, "in_rev-vdW-DF2": {"move_off_the_site_Å": 0.55, "height_over_the_clean_face's_outermost_atoms_Å": -0.2, "nearest_neighbours_Å": {"Mo": [2.84, 2.86, 2.86, 2.87, 3.08, 3.12, 3.12, 3.13, 3.41]}, "bader_charge_e": 1.31, "largest_move_of_a_film_atom_Å": 0.18, "it_and_its_neighbours_Å": "Mg 0.00 0.00 -0.20; Mo 0.99 -2.31 -1.52; Mo -2.80 0.18 -0.76; Mo 2.81 0.13 -0.75; Mo -0.92 2.72 0.00; Mo -0.82 -0.35 -3.16; Mo -1.77 -2.23 -1.47; Mo 1.85 2.50 -0.03; Mo 0.99 2.09 -2.31; Mo -1.71 2.07 -2.32"}}, {"site_under_the_outermost_atoms_Å": 2.3, "the_guest_lies": "in the site", "formation_energy_eV": {"rev-vdW-DF2": 0.87, "RPBE": 0.9, "BEEF-vdW": 0.86, "r²SCAN+rVV10": 0.95, "range": "0.09 eV, 10% of their mean size", "signs": "agree"}, "energy_over_that_at_4.0_Å_eV": {"rev-vdW-DF2": 0.09, "RPBE": 0.1, "BEEF-vdW": 0.08, "r²SCAN+rVV10": 0.1, "range": "0.02 eV, of values near zero", "signs": "agree"}, "in_rev-vdW-DF2": {"move_off_the_site_Å": 0.03, "height_over_the_clean_face's_outermost_atoms_Å": -2.34, "nearest_neighbours_Å": {"Mo": [2.74, 2.76, 2.76, 2.76, 2.76, 2.77, 2.78, 2.79, 2.96, 3.0, 3.08, 3.11, 3.12, 3.12]}, "bader_charge_e": 1.48, "largest_move_of_a_film_atom_Å": 0.26, "it_and_its_neighbours_Å": "Mg 0.00 0.00 -2.34; Mo 1.07 0.49 0.14; Mo -2.76 -0.01 -2.33; Mo 0.92 -2.47 -3.17; Mo 0.92 1.98 -4.04; Mo 2.76 -0.02 -2.35; Mo -0.96 2.43 -1.43; Mo -0.95 -0.51 -4.90; Mo -1.03 -2.02 -0.71; Mo -1.83 0.43 -0.06; Mo 1.71 -1.90 -0.77; Mo 1.78 2.35 -1.44; Mo 1.79 -0.50 -4.84; Mo -1.80 -2.42 -3.14; Mo -1.82 1.93 -3.98"}}, {"site_under_the_outermost_atoms_Å": 4.0, "the_guest_lies": "in the site", "formation_energy_eV": {"rev-vdW-DF2": 0.78, "RPBE": 0.8, "BEEF-vdW": 0.78, "r²SCAN+rVV10": 0.85, "range": "0.07 eV, 9% of their mean size", "signs": "agree"}, "in_rev-vdW-DF2": {"move_off_the_site_Å": 0.01, "height_over_the_clean_face's_outermost_atoms_Å": -4.01, "nearest_neighbours_Å": {"Mo": [2.76, 2.77, 2.77, 2.77, 2.78, 2.78, 2.8, 2.82, 3.12, 3.12, 3.13, 3.13, 3.14, 3.15]}, "bader_charge_e": 1.47, "largest_move_of_a_film_atom_Å": 0.08, "it_and_its_neighbours_Å": "Mg 0.00 0.00 -4.01; Mo 0.91 1.97 -5.72; Mo 0.91 -2.47 -4.87; Mo -0.91 2.46 -3.13; Mo -0.92 -1.98 -2.30; Mo 2.78 0.00 -3.99; Mo -2.78 0.01 -4.00; Mo -0.95 -0.50 -6.60; Mo 0.92 0.51 -1.40; Mo -1.81 -2.41 -4.84; Mo 1.81 2.40 -3.16; Mo -1.83 1.91 -5.68; Mo 1.78 -0.49 -6.54; Mo 1.82 -1.94 -2.34; Mo -1.82 0.48 -1.49"}}], "run_times": ["rev-vdW-DF2 single points on a crystal at several volumes in VASP, 2 runs (1 to 2 atoms): 353 to 495 s each on 16 vCPUs (AMD EPYC).", "RPBE single points on a crystal at several volumes in VASP, 2 runs (1 to 2 atoms): 25 to 32 s each on 16 vCPUs (AMD EPYC).", "BEEF-vdW single points on a crystal at several volumes in VASP, 2 runs (1 to 2 atoms): 420 to 449 s each on 16 vCPUs (AMD EPYC).", "r²SCAN+rVV10 single points on a crystal at several volumes in VASP, 2 runs (1 to 2 atoms): 94 to 168 s each on 16 vCPUs (AMD EPYC).", "a search with the learned potential PET-MAD, 5 runs (39 atoms): 39 to 56 s each on 16 vCPUs (AMD EPYC).", "rev-vdW-DF2 relaxation of a slab in VASP, with the learned potential PET-MAD choosing the steps, 6 runs (39 atoms): 684 to 1,110 s each on 16 vCPUs (AMD EPYC, Intel Xeon).", "rev-vdW-DF2 single point on a slab in VASP, with Bader's charges by critic2, 5 runs (39 atoms): 400 to 633 s each on 16 vCPUs (AMD EPYC, Intel Xeon).", "RPBE, BEEF-vdW and r²SCAN+rVV10 single points on a slab in VASP, 5 runs (39 atoms): 1,990 to 3,189 s each on 16 vCPUs (AMD EPYC, Intel Xeon).", "rev-vdW-DF2 test for spin in VASP, 5 runs (39 atoms): 984 to 6,901 s each on 16 vCPUs (AMD EPYC, Intel Xeon)."]}